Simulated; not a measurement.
{"property": "capture of carriers at a defect's level", "host": "α-quartz SiO₂", "formula": "SiO2", "space_group": "P3_221", "defect": "F on a site of O next to Mg on a site of Si", "symbol": "F_O–Mg_Si", "level": "(+1/0)", "series": ["Capture at the levels of F_O–Mg_Si in α-quartz SiO₂", "Capture at the (+1/0) level of F_O in α-quartz SiO₂, alone and with a neighbouring defect", "Capture at the (+1/0) level of Mg_Si in α-quartz SiO₂, alone and with a neighbouring defect"], "method": "Every value is calculated by DFT, and not measured, in our plane-wave PAW DFT code. Each is under its method's name: the screened hybrid HSE06; DD-r²SCAN, which is r²SCAN with a share of 1/ε∞ = 0.417 of unscreened exact exchange; the middle-range hybrid HISS; or plain r²SCAN, whose gap is too narrow. The cell has 144 sites, on r²SCAN's lattice, with one mean-value k-point and smooth cutoffs centred on 510 eV (HSE06 and HISS) and 570 eV (DD-r²SCAN and r²SCAN). Each charge's start came from a search of many sites, shapes and spins in r²SCAN and HSE06, on an earlier build. HSE06 relaxed those starts. To find two states that a downhill path joins, one charge's structure is then given the other charge and relaxed. Each method relaxed both states at those spins, and followed each along the line through the minima, with closed shells kept unpolarised. Lower electronic states were searched for at both minima's structures, and not at the other points. The points take a looser SCF tolerance than the default, which moved a test's energy by under 0.2 meV. Where the carrier leaves its orbital on the defect, the difference of the two curves is extended as a straight line. Levels have Kumagai and Oba's correction (Phys. Rev. B 89, 195205), and count from that method's own band edges. The ions beyond the cell are added, as a second vibration that a point charge displaces, to the relaxation energies, Huang–Rhys factors, light, barriers and cross-sections. Cross-sections follow Alkauskas, Yan and Van de Walle (Phys. Rev. B 90, 075202), on each method's anharmonic curves. All take HSE06's electron–phonon coupling with the bands within 26 meV of the edge, uncorrected for the cell's charge, and a point charge's Sommerfeld factor at HSE06's harmonic mean mass. That analysis is by our own code. There is no spin–orbit coupling, dispersion term, vibrational entropy or narrowing of the gap by vibrations.", "lab_check": {"result": "This kind missed most of the marks that were set before it was compared with measurements. Only its levels passed. The figures are HSE06's, mostly for Si, Ge and GaN, and no gate oxide or silicon nitride was checked.", "levels": "Passed in HSE06 and DD-r²SCAN, and missed in the other two. 55 of 57 were found, and missed by 0.13 eV on average (10% of the gap), and by up to 0.67. DD-r²SCAN's missed by 0.13, HISS's by 0.18 and r²SCAN's by 0.28. Differences within a host missed by 0.14 eV, which is 90% of their mean size, though those over 0.2 eV had the right sign in 93% of pairs. The only three in oxides (Ga₂O₃ and ZnO) were all about 0.4 eV too shallow (34 to 71% of their depth). HSE06's gaps of GaN and AlN are 8% too narrow, and the other hybrids' 5 to 16% too wide. Oxides' gaps may be further off.", "relaxation_energies": "Missed. 20 were too large by 0.17 eV on average (53% of the measured mean), as an offset and not a factor, and the other hybrids' were larger still. In GaN about 0.07 eV of that comes from how the measured ones are defined. Changes within a host were good to 28%, and those over 0.1 eV had the right sign in 96% of pairs. Ten phonon energies were 37% too low, largely as they leave out the ions beyond the cell.", "light": "Missed. All 16 energies were too low, by 0.45 eV on average (17%; DD-r²SCAN's missed by 12% and HISS's by 11%) and by up to 1.3 in ZnO, though changes over 0.2 eV within a host all had the right sign. Ten widths in GaN were within 11% on average, but their order was unreliable.", "cross_sections": "Missed badly. 30 of 44 got a value. The 16 that release under three times their relaxation energy were off by a median factor of 10, and by up to 10⁵. The other 14 were off by a median factor of about 6,000, and by up to 10¹⁰ or more, nearly all too low, as were all 7 at attractive centres.", "barriers": "Missed. The cross-sections' own had a value for only 11, which missed by 0.02 eV on average, or as much as their size. Of the 16 classical barriers on the curves, 8 were under 0.1 eV, and the rest were 0.12 to 2.3 eV. So a high barrier or a small cross-section here doesn't show that the real capture is slow."}, "known_error": "A random sample, of 69 levels of 25 defects, was repeated in HSE06 in a cell about twice as large, at one k-point. In gaps over 2 eV the levels moved by 0.3% of the gap on average, the relaxation energies by 1.5% of their mean and the barriers by 5% of theirs. In narrower gaps those were 1.3%, 7% and 27%, the last mostly in a few cases. Cross-sections typically moved under twofold, but at worst by over 10⁵ (in Ge). By the later, fuller set of those repeats, about one in nine distances between the minima, and one in seven Huang–Rhys factors, moved by 10% or more. Searching 26 crossings in all coordinates changed their barriers by about 20% of their mean, and lowered 5 by over 0.1 eV. In a small cell, VASP's HSE06 repeated 172 sums of the two relaxation energies to 0.3% of their mean in the wider gaps, and to 0.5% in the narrower. In one more it ended in another electronic state, and was 55% higher. A barrier that rests on an extended curve is rough. Searching 61 defects again, with three times the random moves, found a lower state at 7 of their 183 stable charges (4%).", "definitions": "Q is the mass-weighted distance along the straight line from the higher charge's minimum (x = 0) to the lower's (x = 1). A charge's relaxation energy is its energy at the other's structure above its own minimum. Its phonon energy is from the cell's curvature along Q about that minimum, and its Huang–Rhys factor counts the phonons in its relaxation. A barrier on the curves is the least classical energy at which the two states meet, with the carrier at its band's edge. Tunnelling or a crossing off the line can make a real activation energy far lower, and a repulsive centre's field adds to it. Marcus's is (released − λ)²/4λ, for the mean relaxation energy λ, where the two are within twofold. A capture is inverted if it releases more than the final charge's relaxation energy. Light's energies are vertical ones, between the level and that band's edge. They're given where they lie in the gap and both charges keep the carrier on the defect, and don't show that it glows. A width is at half height, for a Gaussian. It takes one vibration along the line for all those in the cell, and so is narrower than they would give wherever soft and stiff ones both take part. A cross-section is for direct capture by many phonons alone, into one final structure, and is the coefficient over √(3kT/m), with the density-of-states mass. It leaves out capture through excited or hydrogen-like states, other vibrations, Auger capture and light, so a real one can be far larger. The carrier is taken to be in its band, though many oxides trap holes by themselves. A host's atom between the sites, with an empty site beside it, has sometimes just swung aside by about 1 Å, with its bonds whole. A small v is a vacancy.", "notes_with_values_in_HSE06_unless_they_name_another_method": ["Some of these results are doubtful; see the notes after them."], "band_gap_eV": {"HSE06": 7.82, "DD-r²SCAN": 10.58, "HISS": 8.97, "r²SCAN": 6.61}, "level_above_valence_band_eV": {"HSE06": 1.23, "DD-r²SCAN": 2.46, "HISS": 1.82, "r²SCAN": -0.07}, "distance_between_the_minima_u½Å": {"HSE06": 13.26, "DD-r²SCAN": 13.51, "HISS": 13.6, "r²SCAN": 13.29}, "longest_move_of_an_atom_Å": {"HSE06": 1.63, "DD-r²SCAN": 1.62, "HISS": 1.65, "r²SCAN": 1.53}, "part_of_each_relaxation_energy_from_ions_beyond_the_cell_eV": 0.33, "states": [{"charge": 1, "net_spin_μB": 0, "structure_in_HSE06": "One Mg lies between the sites, with 4 O at 1.85 to 2.48 Å and 1 F at 1.98 Å. One F lies on a 2-fold site of O, with 1 Si at 1.63 Å and 1 Mg at 1.98 Å. A 4-fold site of Si is empty, 1.58 Å from the Mg and 1.88 Å from the F. Those two atoms are 1.98 Å apart. Of the host's other atoms, these have drawn together: O–O from 2.65 to 1.46 Å.", "relaxation_is_a_rough_one_from_an_extended_curve_in": "HSE06", "relaxation_energy_eV": {"HSE06": 2.39, "DD-r²SCAN": 3.78, "HISS": 3.5, "r²SCAN": 0.71}, "phonon_energy_meV": {"HSE06": 51, "DD-r²SCAN": 53, "HISS": 54, "r²SCAN": 48}, "Huang_Rhys_factor": {"HSE06": 43.0, "DD-r²SCAN": 68.0, "HISS": 61.0, "r²SCAN": 10.0}}, {"charge": 0, "net_spin_μB": 1, "structure_in_HSE06": "One Mg lies on a 4-fold site of Si, with 3 O at 1.82 to 1.99 Å and 1 F at 1.96 Å. One F lies on a 2-fold site of O, with 1 Si at 1.62 Å and 1 Mg at 1.96 Å. Those two atoms are 1.96 Å apart.", "relaxation_energy_eV": {"HSE06": 5.53, "DD-r²SCAN": 6.35, "HISS": 6.17, "r²SCAN": 5.41}, "phonon_energy_meV": {"HSE06": 27, "DD-r²SCAN": 28, "HISS": 28, "r²SCAN": 29}, "Huang_Rhys_factor": {"HSE06": 200.0, "DD-r²SCAN": 220.0, "HISS": 210.0, "r²SCAN": 180.0}}], "electron_capture": {"reaction": "F_O–Mg_Si(+1) + e⁻ → F_O–Mg_Si(0)", "centre": "attractive", "energy_released_eV": {"HSE06": 6.59, "DD-r²SCAN": 8.12, "HISS": 7.16, "r²SCAN": 6.68}, "barrier_rests_on_an_extended_curve_in": "HSE06, DD-r²SCAN, HISS and r²SCAN", "barrier_on_the_curves_eV": {"DD-r²SCAN": "0.2 to 0.4, by where the extension begins", "HISS": 0.08, "r²SCAN": "0.1 to 0.2, by where the extension begins"}, "Marcus's_barrier_eV": {"DD-r²SCAN": 0.46, "HISS": 0.28}, "emitted_light_eV": {"HSE06": 1.06, "DD-r²SCAN": 1.77, "HISS": 0.99, "r²SCAN": 1.26}, "its_width_at_0_K_eV": {"DD-r²SCAN": 1.01, "r²SCAN": 0.94}, "doubts_on_the_cross_section": "In HSE06 and HISS the curves cross close to the minimum at which the coupling was taken, where a coupling that is linear in the move vanishes, so the cross-section may be off tenfold or more, mostly by being too small. An attractive centre often captures much faster through its hydrogen-like states.", "direct_multiphonon_cross_section_at_300_K_cm²": {"HSE06": 9.6e-15, "HISS": 1.1e-14}, "its_range_among_the_hybrids_in_decades": 0.1, "in_HSE06": {"coupling_eV_per_u½Å": 0.15, "coupling_taken_at": "F_O–Mg_Si(+1)", "Sommerfeld_factor_at_300_K": 25.0, "coefficient_at_300_K_cm³_per_s": 1.6e-07, "cross_section_cm²": {"150 K": 1.1e-14, "450 K": 1e-14}, "its_activation_energy_near_300_K_eV": 0.0}}, "hole_capture": {"reaction": "F_O–Mg_Si(0) + h⁺ → F_O–Mg_Si(+1)", "centre": "neutral", "energy_released_eV": {"HSE06": 1.23, "DD-r²SCAN": 2.46, "HISS": 1.82, "r²SCAN": -0.07}, "barrier_rests_on_an_extended_curve_in": "HSE06 and r²SCAN", "barrier_on_the_curves_eV": {"r²SCAN": "1.1 to 2.0, by where the extension begins"}, "Marcus's_barrier_eV": {"DD-r²SCAN": 0.33, "HISS": 0.47}, "absorbed_light_that_frees_the_carrier_eV": {"HSE06": 6.77, "DD-r²SCAN": 8.81, "HISS": 7.98, "r²SCAN": 5.35}, "direct_multiphonon_cross_section_at_300_K_cm²": {"HSE06": "under 1e-24", "DD-r²SCAN": "under 1e-24", "HISS": "under 1e-24"}, "in_HSE06": {"coupling_eV_per_u½Å": 0.027, "coupling_taken_at": "F_O–Mg_Si(+1)", "Sommerfeld_factor_at_300_K": 1.0}}, "agreement_between_methods": {"the_level_lies": {"in the gap's lower half": "HSE06, DD-r²SCAN and HISS", "outside the gap": "r²SCAN"}, "the_lower_barrier_on_the_curves_is": {"the electron's": "HSE06 and HISS"}, "the_electron's_capture_is": {"inverted": "HSE06, DD-r²SCAN, HISS and r²SCAN"}, "the_hole's_capture_is": {"not inverted": "HSE06, DD-r²SCAN, HISS and r²SCAN"}, "range_of_λ_among_the_hybrids_as_percent_of_its_mean": 24}, "atoms_in_HSE06": {"orbital_that_takes_the_carrier": "By Löwdin's projections at x = 0.5 and one k-point, which can make like atoms differ, it has 40% on O1 (mostly p), 30% on O2 (mostly p) and 7% on O3 (mostly p), and 4% on the half of the atoms that is furthest from the defect.", "bonds_and_near_distances_that_change_most_Å_from_+1_to_0": ["O5–Mg1 2.483 → 4.185", "O1–O2 1.455 → 3.155", "O4–Mg1 2.135 → 3.620", "O1–Mg1 2.719 → 1.817", "Si3–O1 1.706 → 1.561", "O2–Mg1 2.077 → 1.991"], "columns": "atom | place at x = 0, in Å from the defect's middle | move to x = 1, in Å | moments at x = 0 and 1, in μB | Bader charges likewise", "nearest_atoms": ["Mg1 | 0.33 0.28 0.92 | -0.23 -1.29 -0.97 | 0.00 0.01 | 1.78 1.76", "F1 | -0.48 0.65 -0.85 | 0.02 0.08 0.06 | 0.00 0.00 | -0.89 -0.89", "O1 | 0.76 -1.92 -0.62 | -0.49 -0.10 -0.94 | 0.00 0.03 | -0.76 -1.64", "O2 | 1.69 -1.06 0.11 | 0.18 0.61 0.57 | 0.00 0.79 | -0.93 -0.96", "Si1 | -1.46 1.21 -2.03 | 0.01 -0.01 0.05 | 0.00 0.00 | 3.36 3.36", "O3 | -0.76 -1.09 1.53 | -0.09 -0.33 -0.08 | 0.00 0.03 | -1.65 -1.64", "O4 | -0.55 1.67 2.30 | 0.11 -0.01 0.05 | 0.00 0.00 | -1.70 -1.68", "O5 | 1.36 2.54 0.89 | 0.20 0.21 0.18 | 0.00 0.00 | -1.69 -1.67", "O6 | 2.53 -0.07 2.39 | 0.28 -0.06 0.64 | 0.00 0.04 | -1.68 -1.65", "Si2 | 2.63 -1.46 1.50 | 0.13 0.25 0.36 | 0.00 0.03 | 3.32 3.33", "Si3 | 1.41 -3.08 -1.68 | -0.22 -0.12 -0.28 | 0.00 0.00 | 3.33 3.33"]}, "curves_in_HSE06": {"columns": "x | Q in u½Å | the cell's energy in eV above its own minimum, of F_O–Mg_Si(+1) | of F_O–Mg_Si(0). Brackets mark a point that the curve leaves out, as one charge's electrons are changing their state there or before it, and a dash one that wasn't obtained.", "points": ["-0.19 | -2.55 | 2.649 | –", "-0.15 | -1.99 | 1.441 | –", "-0.11 | -1.40 | 0.631 | –", "-0.07 | -0.89 | 0.231 | (6.419)", "0.00 | 0.00 | 0.000 | 5.201", "0.10 | 1.33 | 0.352 | 3.333", "0.20 | 2.65 | 1.142 | 2.308", "0.30 | 3.98 | 2.065 | 1.919", "0.40 | 5.30 | 2.832 | 1.840", "0.50 | 6.63 | 3.216 | 1.760", "0.60 | 7.96 | 3.155 | 1.487", "0.80 | 10.61 | 2.335 | 0.537", "0.90 | 11.93 | 2.060 | 0.155", "1.00 | 13.26 | (2.074) | 0.000", "1.10 | 14.57 | (2.393) | 0.173", "1.18 | 15.70 | (2.888) | 0.596", "1.28 | 17.02 | (3.694) | 1.385", "1.39 | 18.48 | (4.843) | 2.579"]}, "host_crystal": {"primitive_cell_Å": ["4.9192 0.0000 0.0000", "-2.4596 4.2602 0.0000", "0.0000 0.0000 5.4160"], "supercell_matrix": [[-2, 1, 0], [-2, -3, 0], [2, 1, 2]], "nearest_image_Å": 13, "means_over_directions_in_r²SCAN": {"optical_permittivity": 2.4, "static_permittivity": 4.5, "mean_longitudinal_optical_phonon_meV": 124}, "masses_of_one_band_and_valley_in_HSE06": {"electron": {"density_of_states": 0.49, "harmonic_mean": 0.49}, "hole": {"density_of_states": 4.2, "harmonic_mean": 3.0}}}, "notes_on_the_results": {"notes_with_values_in_HSE06_unless_they_name_another_method": ["In F_O–Mg_Si(+1), Mg has left its site.", "In r²SCAN the search's lowest F_O–Mg_Si(+1) had a net spin of 2 μB, but that method's values here are at HSE06's spin.", "At the other charge's structure F_O–Mg_Si(+1) has a lower electronic state than the one whose values are given: by 2.46 eV in DD-r²SCAN (net spin 0 μB), 1.85 eV in HISS (net spin 0 μB) and 0.35 eV in r²SCAN (net spin 2 μB).", "In HSE06, DD-r²SCAN, HISS and r²SCAN a curve has a hump between the minima, so the straight line is a poor path, and its barriers, phonon energies and cross-sections may be far off.", "In r²SCAN the level lies outside the gap, so one of the two charges would give up its carrier to a band.", "In r²SCAN the relaxation energy of F_O–Mg_Si(+1) is from a calculated point that the curves leave out, where the carrier has partly spread. The extended curve passes above it, at 1.19 eV, since the spreading lowers that point and the extension can overshoot.", "A level that involves a strongly relaxed state can depend on the cell. "]}, "run_times": ["HSE06 relaxation and search for lower electronic states in our DFT code, 3 runs (144 atoms): 18 to 36 s each on one H100.", "HSE06 in our DFT code: both charges' relaxations, the points of both curves, and the searches for lower electronic states (144 atoms): 189 s on one H100.", "HSE06 relaxation of the perfect supercell, and band edges in the primitive cell, in our DFT code (144 atoms): 15 s on one H200.", "HSE06 electron–phonon couplings with the band edges in our DFT code (144 atoms): 54 s on one H100.", "DD-r²SCAN in our DFT code: both charges' relaxations, the points of both curves, and the searches for lower electronic states (144 atoms): 386 s on one H100.", "DD-r²SCAN relaxation of the perfect supercell, and band edges in the primitive cell, in our DFT code (144 atoms): 16 s on one H200.", "HISS in our DFT code: both charges' relaxations, the points of both curves, and the searches for lower electronic states (144 atoms): 272 s on one H100.", "HISS relaxation of the perfect supercell, and band edges in the primitive cell, in our DFT code (144 atoms): 24 s on one H200.", "r²SCAN in our DFT code: both charges' relaxations, the points of both curves, and the searches for lower electronic states (144 atoms): 1,030 s on 32 vCPUs (AMD EPYC 9755).", "r²SCAN relaxation of the perfect supercell, and band edges in the primitive cell, in our DFT code (144 atoms): 10 s on 32 vCPUs (AMD EPYC)."]}